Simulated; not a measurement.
{"defect": "a vacancy of O", "passivant": "N", "place": "1.2 Å into the amorphous HfO₂ from interface 1, amorphous HfO₂ under amorphous SiO₂", "stack": "amorphous HfO₂ on amorphous SiO₂", "series": ["the passivants of one O vacancy (at O222, a vacancy of O) in a stack of amorphous HfO₂ on amorphous SiO₂, by the passivant", "N at the O vacancy of amorphous HfO₂ in a stack of amorphous HfO₂ on amorphous SiO₂, by its depth at interface 1, amorphous HfO₂ under amorphous SiO₂", "N, at the vacancy that O222 leaves in a stack of amorphous HfO₂ on amorphous SiO₂, and in stacks of the same bonding, by the share of Zr among Hf and Zr"], "model": "The clean cell has 225 atoms and is 11.0 × 11.0 Å in the plane. It repeats 12 Å of amorphous HfO₂ and 12 Å of amorphous SiO₂, with no vacuum. The periodic stack has 12 Å of amorphous HfO₂ and 12 Å of amorphous SiO₂, with two abrupt interfaces and no hydrogen. Both glasses were melted and quenched together, with walls to keep their cations from mixing, on the learned potential NEP89, and then annealed on the learned potential PET-MAD, while a restraint kept the layers from polarising along the normal. This one was chosen from 12 that r²SCAN relaxed, by their energies, gaps, built-in fields and odd coordinations. r²SCAN aged it by keeping whichever of 441 local disturbances lowered it, and relaxed its atoms and its period at a fixed area. It is one model of many possible local structures.", "method": "Plane-wave PAW DFT in our DFT code, with waves that fade out about a cutoff of 510 eV and end at 561, the one k-point (¼, ¼, ¼) and 0.01 eV of Gaussian smearing. The meta-GGA r²SCAN and the screened hybrid HSE06 each relaxed all the atoms, at a fixed lattice. The learned potential PET-MAD, which knows no charge, relaxed 34 starts of the bare defect and 42 with the passivant, and proposed their forms. Rough neutral single points, and then the relaxed states' orbitals, suggested which charges could be stable with the Fermi level between about -0.8 and 6.7 eV on HSE06's scale below. No charge past ±4 was tried, nor past ±2 in a cell that differs from the clean one only by an O atom or an added H. This case is an exception, as its search went on to +5. r²SCAN relaxed the likeliest forms, and any that were built by rule, with the charge +2, +1, 0 or −1 when bare and +5, +4, +3, +2, +1, 0 or −1 with the passivant. In each charge that the bare defect or the passivated one held, it also relaxed any new form among the lowest two that another learned potential found from those forms and 32 or more distortions. For the bare and the passivated defect that search had two rounds, whose starts and forms are counted together, repeats included. The second had more and other distortions, and handed up to twice as many forms to r²SCAN. HSE06 relaxed the lowest of them, and further starts. Each charge's lowest state was then solved again with a free spin and a search for lower electronic states. A charge counts only if it stays at the defect, and its periodic images are removed by this study's own solution of Komsa and Pasquarello's model for layered dielectrics. The single points are only of the charges that HSE06 holds. So small a cell can't show a shallow level. A layer's band edges are calculated apart, in the same functional on a k-mesh, and lined up by the potential at its inner atoms. They are the bulk material's, and lack a thin layer's confinement, though a monolayer's are those of the lone sheet. A crystal's have r²SCAN's shift from spin–orbit coupling, which nothing else has, and a glass's lie in the tails of its bands. No energy has vibrations or temperature.", "known_errors": "Against 10 measured activation energies of H₂'s reaction with dangling bonds and of the H's loss, with zero-point terms, HSE06 was 0.35 eV off on average (16% of their size). That missed our marks, but beat predicting no change between like cases. The others' mean misses were: HISS 0.36 eV (17%), r²SCAN 0.39 eV (18%). At the Si and Ge of a channel, its barriers counted from H₂ in the gas were on average 0.33 eV too low (21%), and its energies to free an H atom 0.48 eV too high (18%). Some of the measured barriers count from H₂ dissolved in the oxide, which could move that first error by 0.1 eV (6%) either way. Those are all in Si, SiGe, SiC or SiO₂, and no other material's, passivant's or step's energy was checked. r²SCAN's anharmonic X–H stretches were on average 2.6% from 12 measured ones, some of them on free surfaces. That failed our check, as it did no better between like cases than predicting no change. Against 10 measured levels of dangling bonds at Si and SiC under SiO₂, HSE06 was 0.58 eV off on average (28% of the gap). That failed our check, as it did no better between like cases than predicting no change. On Si its +1/0 levels were on average 0.31 eV too low (28%), and its 0/−1 levels 0.13 eV too high (12%). On SiC those of a C adatom over a second-layer C, which may not be the measured centre, were 2.01 eV too high (62%). Against 46 measured levels of main-group defects in bulk crystals, placed in the middle of such stacks' channels, HSE06 gave a value for 43, and was 0.13 eV off on average (7% of the gap). That missed our marks, but beat predicting no change between like cases. Against 24 measured levels of transition metals placed likewise, HSE06 was 0.18 eV off on average (13% of the gap). That passed our check. Against 9 measured levels in insulators, which are less surely assigned, HSE06 gave a value for 7, and was 0.54 eV off on average (8% of the insulator's calculated gap), mostly too low. That missed our marks, but beat predicting no change between like cases. Against 36 measured valence offsets at insulators, HSE06 was 0.73 eV off on average (36% of their size), mostly too low. That missed our marks, but beat predicting no change between like cases. HSE06's isotropic hyperfine couplings were a median of 22% from 9 measured ones. That missed our marks, but beat predicting no change between like cases. This stack's HSE06 barrier for holes from amorphous HfO₂ into amorphous SiO₂, as a mean over its interfaces, is 0.37 eV (36%) under the median of 2 laboratories' measurements. A 4×4 k-mesh moved r²SCAN's formation energies of seven defects by up to 0.03 eV (about 1%) in a stack on Si that is 12 Å wide, and a Si vacancy's by 0.18 eV (about 5%) in one of 11 Å. The search for forms had one round unless the method says two, and it can miss a lower one, above all in a glass. After one round, a harder search put some charge over 0.1 eV lower in r²SCAN in 18 of 70 random defects, by 0.55 eV on average (19% of those formation energies) and up to 1.3. After two, a third round did so in 8 of 50 others, by 0.47 eV on average (23% of those formation energies) and up to 1.0. A state with fewer than two unpaired electrons had our DFT code's light search for lower electronic states, and its standard one lowered none of 180 such states. In 139 defects, VASP's r²SCAN levels on the same structures differed by 0.02 eV on average (0.8% of the first layer's HSE06 gap). In 73 cases drawn at random, a wider search from another seed found a passivated form over 0.1 eV lower in r²SCAN for 21, by up to 3.44 eV (74% of its binding energy). In 69 cases, VASP's r²SCAN binding energy on the same structures differed by 0.03 eV on average (0.5%).", "notes": ["In HSE06's charge +5 the passivated vacancy has moved or spread, by the test that the bare one has. Such a charge's energies and levels include that rearrangement.", "Bare: In r²SCAN charge +2 lies 0.79 eV lower, by its relaxation alone, once the defect has moved to a site nearby, which isn't counted here.", "Bare: No vacancy was annealed. An ionic glass can close up around an ionised one, so charge +2 may reach lower forms, which would raise its levels. In two bulk cells of amorphous IGZO, anneals gained 0.5 to 0.9 eV, though much of that may have been the glass's own ageing.", "With the passivant: In HSE06 these atoms have left their sites in the clean stack, by up to 2.5 Å: in charge +5 and +4, Hf40 and O78; in charge +3, Hf40, O50 and O98; in charge +2 and +1, O50 and O98. The energies and levels of such a charge include that rearrangement.", "With the passivant: In charge +3 and +1 the atoms ended in different forms in HSE06 and r²SCAN, so part of their difference is one of structure.", "With the passivant: In HSE06's charge +5, +4, +2 and +1 the stack has rebonded well beyond the defect, and an atom over 5 Å away has moved by over 1 Å. Its energy and levels include that rearrangement.", "With the passivant: In HSE06 the far atoms' potential fits the model of charge +5, +4 and +3 poorly, so its correction is less sure."], "conventions": "Edges, levels and orbitals count from each functional's own valence edge of amorphous HfO₂, where that layer comes nearest to the bare defect. A built-in field makes that edge vary with depth, which moves any energy that changes the charge. A binding energy is what it takes to remove the passivant, and a reaction energy is negative where passivation gives energy off. An energy at an edge or at mid-gap has the Fermi level there in amorphous HfO₂, and each defect in its lowest held charge. Atoms keep their numbers in the clean stack, added ones follow those, and z runs across the layers. Each near atom is at its periodic image nearest the defect, so a bond may cross the cell's edge. An IAO charge is an atom's charge in our DFT code's intrinsic atomic orbitals.", "band_edges_eV": {"HSE06": {"amorphous HfO₂": {"valence": 0.0, "conduction": 5.55}, "amorphous SiO₂": {"valence": -0.81, "conduction": 6.66}}, "HISS": {"amorphous HfO₂": {"valence": 0.0, "conduction": 6.36}, "amorphous SiO₂": {"valence": -0.92, "conduction": 7.62}}, "TASK": {"amorphous HfO₂": {"valence": 0.0, "conduction": 5.32}, "amorphous SiO₂": {"valence": -0.83, "conduction": 7.67}}, "r²SCAN": {"amorphous HfO₂": {"valence": 0.0, "conduction": 4.44}, "amorphous SiO₂": {"valence": -0.73, "conduction": 5.63}}}, "binding_energy_eV": {"against a free N atom": {"with both in charge +1": {"HSE06": 4.26, "HISS": 4.06, "r²SCAN": 4.23}, "with both in charge 0": {"HSE06": 5.89, "HISS": 5.97, "r²SCAN": 6.06}, "at the valence edge": {"HSE06": 8.97, "HISS": 10.16, "r²SCAN": 6.62}, "at mid-gap": {"HSE06": 4.6, "HISS": 4.09, "r²SCAN": 5.49}, "at the conduction edge": {"HSE06": 9.49, "HISS": 9.7, "r²SCAN": 9.29}}}, "reaction_energy_at_mid-gap_eV": {"exchanging atoms with N₂ molecules": {"HSE06": 0.3, "HISS": 0.6, "r²SCAN": -0.71}, "from NH₃, giving off 3/2 H₂": {"HSE06": 1.42, "HISS": 1.83, "r²SCAN": 0.28}}, "effect on the gap of amorphous HfO₂": {"bare, it has a deep level in the gap; with the passivant, it has a deep level in the gap, though the search didn't reach charge +7, which may be lower": ["HSE06", "HISS", "TASK", "r²SCAN"]}, "lowest_held_charges_as_the_Fermi_level_rises_through_that_gap": {"bare": {"HSE06": ["+2", "0"], "HISS": ["+2", "0"], "TASK": ["+2", "0"], "r²SCAN": ["+2", "0"]}, "passivated": {"HSE06": ["+5", "+4", "−1"], "HISS": ["+5", "+4", "+2", "−1"], "TASK": ["+5", "+4", "−1"], "r²SCAN": ["+5", "+4", "+2", "−1"]}}, "charge_transition_levels_eV": {"bare": {"+2/+1, which are never the lowest together in HSE06": {"HSE06": 3.97, "HISS": 4.49, "TASK": 3.62, "r²SCAN": 3.05}, "+2/0": {"HSE06": 3.84, "HISS": 4.39, "TASK": 3.49, "r²SCAN": 3.01}, "+1/0, which are never the lowest together in HSE06": {"HSE06": 3.7, "HISS": 4.3, "TASK": 3.35, "r²SCAN": 2.97}}, "passivated": {"+5/+4": {"HSE06": 1.82, "HISS": 2.16, "TASK": 1.32, "r²SCAN": 1.1}, "+4/+3, which are never the lowest together in HSE06": {"HSE06": 3.09, "HISS": 3.59, "TASK": 2.15, "r²SCAN": 2.08}, "+4/+2": {"HSE06": 2.18, "HISS": 2.67, "TASK": 1.52, "r²SCAN": 1.31}, "+4/−1": {"HSE06": 2.18, "HISS": 2.69, "TASK": 1.45, "r²SCAN": 1.34}, "+3/+2, which are never the lowest together in HSE06": {"HSE06": 1.27, "HISS": 1.75, "TASK": 0.89, "r²SCAN": 0.55}, "+2/+1, which are never the lowest together in HSE06": {"HSE06": 2.5, "HISS": 3.09, "TASK": 1.92, "r²SCAN": 1.72}, "+2/−1": {"HSE06": 2.18, "HISS": 2.7, "TASK": 1.4, "r²SCAN": 1.35}, "+1/0, which are never the lowest together in HSE06": {"HSE06": 2.07, "HISS": 2.39, "TASK": 1.0, "r²SCAN": 1.13}, "0/−1, which are never the lowest together in HSE06": {"HSE06": 1.95, "HISS": 2.62, "TASK": 1.27, "r²SCAN": 1.21}}}, "agreement_of_the_functionals": {"spread_of_the_binding_energy_at_mid-gap": "1.40 eV, or 30% of HSE06's binding energy", "all_give_the_reaction_with_the_elements_one_sign": false}, "bare_at_mid-gap_in_HSE06": [{"charge": "+2", "net_spin_moment_mu_B": 0, "atoms": [{"atom": "Hf24", "bonds_angstrom": {"O72": 1.946, "O191": 2.018, "O162": 2.038, "O195": 2.071, "O80": 2.075}, "iao_charge": 1.65, "iao_charge_in_the_clean_stack": 1.61}, {"atom": "Hf40", "bonds_angstrom": {"O46": 1.954, "O207": 2.05, "O114": 2.058, "O198": 2.083, "O209": 2.088}, "iao_charge": 1.69, "iao_charge_in_the_clean_stack": 1.68}, {"atom": "Hf20", "bonds_angstrom": {"O50": 2.0, "O195": 2.068, "O91": 2.097, "O106": 2.138, "O69": 2.152, "O109": 2.165}, "iao_charge": 1.53, "iao_charge_in_the_clean_stack": 1.57}, {"atom": "Hf3", "bonds_angstrom": {"O78": 1.927, "O80": 1.997, "O120": 2.005, "O79": 2.024, "O109": 2.162}, "iao_charge": 1.51, "iao_charge_in_the_clean_stack": 1.56}, {"atom": "O114", "bonds_angstrom": {"Hf40": 2.058, "Hf36": 2.079, "Hf25": 2.21}, "bond_angles_degrees": [102.7, 106.7, 109.1], "iao_charge": -0.8, "iao_charge_in_the_clean_stack": -0.81}, {"atom": "Hf10", "bonds_angstrom": {"O179": 1.921, "O177": 2.014, "O215": 2.021, "O91": 2.035, "O195": 2.404}, "iao_charge": 1.62, "iao_charge_in_the_clean_stack": 1.6}, {"atom": "O220", "bonds_angstrom": {"Hf17": 2.006, "Hf8": 2.126, "Hf25": 2.14}, "bond_angles_degrees": [105.1, 120.3, 122.4], "iao_charge": -0.78, "iao_charge_in_the_clean_stack": -0.79}, {"atom": "Hf17", "bonds_angstrom": {"O194": 1.95, "O220": 2.006, "O219": 2.034, "O56": 2.055, "O211": 2.099}, "iao_charge": 1.57, "iao_charge_in_the_clean_stack": 1.56}], "distances_across_the_defect_angstrom": {"Hf24–Hf20": 3.66, "Hf24–Hf40": 4.73, "Hf40–Hf20": 4.83}, "new_bonds_angstrom": {"Hf14–O171": 2.52, "Hf40–O209": 2.09}, "broken_bonds_angstrom": {"Hf3–O114": 3.24, "Hf10–O220": 3.05, "Hf17–O78": 3.15, "Hf28–O89": 2.86, "Hf33–O195": 3.01, "Hf40–O50": 3.15}, "largest_move_of_a_host_atom_angstrom": {"within 5 Å": 1.16, "beyond": 0.82}, "included_correction_for_periodic_images_eV": 0.14}], "passivated_in_HSE06": [{"charge": "+5", "net_spin_moment_mu_B": 0, "atoms": [{"atom": "N226", "bonds_angstrom": {"O114": 1.207, "O50": 1.25, "Hf20": 2.372}, "bond_angles_degrees": [116.1, 116.4, 127.3], "iao_charge": 0.33}, {"atom": "Hf3", "bonds_angstrom": {"O80": 1.994, "O78": 2.011, "O79": 2.021, "O120": 2.09, "O109": 2.147, "O97": 2.176}, "iao_charge": 1.48, "iao_charge_in_the_clean_stack": 1.56}, {"atom": "O114", "bonds_angstrom": {"N226": 1.207, "Hf24": 2.25}, "bond_angles_degrees": [113.1], "iao_charge": -0.24, "iao_charge_in_the_clean_stack": -0.81}, {"atom": "Hf6", "bonds_angstrom": {"O107": 1.934, "O171": 2.102, "O80": 2.118, "O77": 2.125, "O119": 2.136, "O191": 2.255}, "iao_charge": 1.6, "iao_charge_in_the_clean_stack": 1.6}, {"atom": "O98", "bonds_angstrom": {"Hf14": 2.059, "Hf34": 2.096, "Hf40": 2.14}, "bond_angles_degrees": [108.1, 110.7, 119.9], "iao_charge": -0.79, "iao_charge_in_the_clean_stack": -0.76}, {"atom": "Hf9", "bonds_angstrom": {"O160": 2.005, "O184": 2.012, "O113": 2.071, "O163": 2.096, "O56": 2.154}, "iao_charge": 1.63, "iao_charge_in_the_clean_stack": 1.58}, {"atom": "O204", "bonds_angstrom": {"Hf11": 2.084, "Hf13": 2.13, "Hf12": 2.133}, "bond_angles_degrees": [98.5, 127.6, 128.6], "iao_charge": -0.78, "iao_charge_in_the_clean_stack": -0.78}, {"atom": "Hf10", "bonds_angstrom": {"O179": 1.895, "O215": 2.029, "O177": 2.07, "O91": 2.097, "O210": 2.204}, "iao_charge": 1.64, "iao_charge_in_the_clean_stack": 1.6}], "new_bonds_angstrom": {"Hf3–O97": 2.18, "Hf10–O210": 2.2, "Hf12–O74": 2.56, "Hf14–O171": 2.2, "Hf20–N226": 2.37, "Hf22–O102": 2.19, "Hf24–O114": 2.25, "Hf36–O78": 2.07, "Hf40–O98": 2.14, "Hf40–O164": 2.7, "Hf40–O209": 2.08, "O44–Si136": 1.73, "O50–N226": 1.25, "O114–N226": 1.21}, "broken_bonds_angstrom": {"Hf3–O114": 4.44, "Hf6–O98": 3.16, "Hf9–O204": 3.12, "Hf10–O195": 3.06, "Hf10–O220": 3.11, "Hf11–O69": 3.41, "Hf12–O194": 3.19, "Hf17–O78": 4.71, "Hf20–O50": 3.13, "Hf21–O102": 2.96, "Hf25–O114": 5.23, "Hf29–O97": 3.25, "Hf31–O85": 2.87, "Hf36–O114": 3.58, "Hf40–O114": 3.33, "Si136–O207": 3.53}, "largest_move_of_a_host_atom_angstrom": {"within 5 Å": 3.33, "beyond": 1.04}, "localised_orbitals": [{"eV": 2.79, "spin": "both", "filling": 0.0, "share_on_the_near_atoms": 0.97, "largest_shares": {"N226": 0.43, "O114": 0.26, "O50": 0.17}}], "included_correction_for_periodic_images_eV": 0.4}, {"charge": "+4", "net_spin_moment_mu_B": 1, "atoms": [{"atom": "N226", "bonds_angstrom": {"O114": 1.274, "O50": 1.341, "Hf20": 2.19}, "bond_angles_degrees": [113.1, 117.7, 128.5], "iao_charge": 0.1}, {"atom": "O114", "bonds_angstrom": {"N226": 1.274, "Hf24": 2.113}, "bond_angles_degrees": [113.5], "iao_charge": -0.39, "iao_charge_in_the_clean_stack": -0.81}, {"atom": "Hf2", "bonds_angstrom": {"O103": 2.048, "O108": 2.069, "O105": 2.074, "O97": 2.088, "O120": 2.144, "O211": 2.17}, "iao_charge": 1.54, "iao_charge_in_the_clean_stack": 1.54}, {"atom": "O89", "bonds_angstrom": {"Hf26": 1.99, "Hf31": 2.145, "Hf28": 2.349}, "bond_angles_degrees": [99.5, 103.8, 147.1], "iao_charge": -0.78, "iao_charge_in_the_clean_stack": -0.8}, {"atom": "Hf3", "bonds_angstrom": {"O80": 1.985, "O78": 2.008, "O79": 2.017, "O120": 2.095, "O109": 2.14, "O97": 2.2}, "iao_charge": 1.48, "iao_charge_in_the_clean_stack": 1.56}, {"atom": "Hf6", "bonds_angstrom": {"O107": 1.954, "O171": 2.123, "O77": 2.126, "O119": 2.135, "O80": 2.138, "O191": 2.233}, "iao_charge": 1.61, "iao_charge_in_the_clean_stack": 1.6}, {"atom": "O98", "bonds_angstrom": {"Hf14": 2.056, "Hf34": 2.113, "Hf40": 2.265}, "bond_angles_degrees": [105.8, 107.2, 108.1], "iao_charge": -0.81, "iao_charge_in_the_clean_stack": -0.76}, {"atom": "Hf9", "bonds_angstrom": {"O160": 2.005, "O184": 2.015, "O113": 2.083, "O163": 2.09, "O56": 2.152}, "iao_charge": 1.63, "iao_charge_in_the_clean_stack": 1.58}], "new_bonds_angstrom": {"Hf3–O97": 2.2, "Hf10–O210": 2.2, "Hf12–O74": 2.62, "Hf14–O171": 2.2, "Hf20–N226": 2.19, "Hf22–O102": 2.2, "Hf24–O114": 2.11, "Hf35–O120": 2.74, "Hf36–O78": 2.06, "Hf40–O98": 2.26, "Hf40–O164": 2.77, "Hf40–O209": 2.13, "O44–Si136": 1.72, "O50–N226": 1.34, "O114–N226": 1.27}, "broken_bonds_angstrom": {"Hf2–O89": 2.84, "Hf3–O114": 4.12, "Hf6–O98": 2.88, "Hf9–O204": 3.13, "Hf10–O195": 3.01, "Hf10–O220": 3.15, "Hf11–O69": 3.34, "Hf12–O194": 3.13, "Hf17–O78": 4.76, "Hf20–O50": 3.05, "Hf21–O102": 2.93, "Hf25–O114": 4.94, "Hf29–O97": 3.26, "Hf31–O85": 2.9, "Hf36–O114": 3.32, "Hf40–O114": 3.22, "Si136–O207": 3.33}, "largest_move_of_a_host_atom_angstrom": {"within 5 Å": 3.04, "beyond": 1.03}, "hirshfeld_spins": {"N226": 0.49, "O114": 0.26, "O50": 0.12}, "hyperfine_couplings_MHz": [{"atom": "O114", "isotope": "O-17", "isotropic": -27.5, "principal_values": [-123.3, 19.3, 21.4]}, {"atom": "N226", "isotope": "N-14", "isotropic": 34.4, "principal_values": [-0.4, 0.9, 102.7]}, {"atom": "O50", "isotope": "O-17", "isotropic": -10.6, "principal_values": [-50.6, 8.4, 10.5]}, {"atom": "Hf20", "isotope": "Hf-177", "isotropic": -18.7, "principal_values": [-21.2, -19.1, -15.9]}], "localised_orbitals": [{"eV": 1.03, "spin": "up", "filling": 1.0, "share_on_the_near_atoms": 0.96, "largest_shares": {"N226": 0.42, "O114": 0.27, "O50": 0.16}}, {"eV": 4.08, "spin": "down", "filling": 0.0, "share_on_the_near_atoms": 0.93, "largest_shares": {"N226": 0.4, "O114": 0.2, "O50": 0.09, "Hf20": 0.09}}], "included_correction_for_periodic_images_eV": 0.1}, {"charge": "+3", "net_spin_moment_mu_B": 2, "atoms": [{"atom": "N226", "bonds_angstrom": {"O50": 1.212, "Hf24": 2.293, "Hf20": 2.296}, "bond_angles_degrees": [99.2, 112.2, 145.9], "iao_charge": -0.17}, {"atom": "O50", "bonds_angstrom": {"N226": 1.212, "Hf40": 2.284}, "bond_angles_degrees": [132.5], "iao_charge": -0.18, "iao_charge_in_the_clean_stack": -0.78}, {"atom": "Hf2", "bonds_angstrom": {"O97": 2.034, "O103": 2.04, "O108": 2.07, "O89": 2.106, "O211": 2.137, "O120": 2.138}, "iao_charge": 1.53, "iao_charge_in_the_clean_stack": 1.54}, {"atom": "O105", "bonds_angstrom": {"Hf31": 2.064, "Hf39": 2.126, "Hf29": 2.234}, "bond_angles_degrees": [107.7, 111.2, 140.6], "iao_charge": -0.79, "iao_charge_in_the_clean_stack": -0.77}, {"atom": "Hf6", "bonds_angstrom": {"O107": 1.942, "O171": 2.049, "O77": 2.084, "O80": 2.156, "O119": 2.165, "O191": 2.279}, "iao_charge": 1.57, "iao_charge_in_the_clean_stack": 1.6}, {"atom": "O98", "bonds_angstrom": {"Hf34": 2.066, "Hf14": 2.12, "Hf40": 2.17}, "bond_angles_degrees": [100.4, 108.5, 150.8], "iao_charge": -0.8, "iao_charge_in_the_clean_stack": -0.76}, {"atom": "Hf9", "bonds_angstrom": {"O160": 2.019, "O184": 2.047, "O56": 2.063, "O113": 2.119, "O163": 2.133, "O100": 2.643}, "iao_charge": 1.62, "iao_charge_in_the_clean_stack": 1.58}, {"atom": "O204", "bonds_angstrom": {"Hf13": 2.085, "Hf12": 2.092, "Hf11": 2.125}, "bond_angles_degrees": [90.3, 129.3, 136.2], "iao_charge": -0.77, "iao_charge_in_the_clean_stack": -0.78}], "new_bonds_angstrom": {"Hf9–O100": 2.64, "Hf14–O171": 2.38, "Hf20–N226": 2.3, "Hf24–N226": 2.29, "Hf37–O186": 2.62, "Hf39–O105": 2.13, "Hf40–O98": 2.17, "Hf40–O209": 2.06, "O44–Si136": 1.92, "O50–N226": 1.21}, "broken_bonds_angstrom": {"Hf2–O105": 2.99, "Hf6–O98": 4.0, "Hf9–O204": 2.9, "Hf11–O69": 3.23, "Hf18–O171": 3.0, "Hf20–O50": 3.37, "Hf28–O89": 3.32, "Hf34–O50": 3.75, "Hf40–O114": 3.33}, "largest_move_of_a_host_atom_angstrom": {"within 5 Å": 2.1, "beyond": 0.99}, "hirshfeld_spins": {"N226": 0.97, "O50": 0.69}, "hyperfine_couplings_MHz": [{"atom": "O50", "isotope": "O-17", "isotropic": -36.9, "principal_values": [-85.2, -53.8, 28.2]}, {"atom": "Hf24", "isotope": "Hf-177", "isotropic": 37.6, "principal_values": [32.6, 33.4, 46.8]}, {"atom": "N226", "isotope": "N-14", "isotropic": 17.2, "principal_values": [-13.6, 26.0, 39.2]}, {"atom": "Hf40", "isotope": "Hf-177", "isotropic": 13.6, "principal_values": [12.0, 12.2, 16.6]}], "localised_orbitals": [{"eV": -0.44, "spin": "up", "filling": 1.0, "share_on_the_near_atoms": 0.77, "largest_shares": {"N226": 0.4, "O50": 0.24}}, {"eV": 2.64, "spin": "down", "filling": 0.0, "share_on_the_near_atoms": 0.94, "largest_shares": {"N226": 0.4, "O50": 0.34, "Hf24": 0.07}}, {"eV": 3.4, "spin": "down", "filling": 0.0, "share_on_the_near_atoms": 0.95, "largest_shares": {"N226": 0.49, "O50": 0.24}}], "included_correction_for_periodic_images_eV": 0.29}, {"charge": "+2", "net_spin_moment_mu_B": 1, "atoms": [{"atom": "N226", "bonds_angstrom": {"O50": 1.303, "Hf20": 2.078, "Hf24": 2.249}, "bond_angles_degrees": [71.8, 101.5, 168.4], "iao_charge": -0.33}, {"atom": "O50", "bonds_angstrom": {"N226": 1.303, "Hf24": 2.22, "Hf40": 2.227}, "bond_angles_degrees": [74.3, 119.1, 157.6], "iao_charge": -0.35, "iao_charge_in_the_clean_stack": -0.78}, {"atom": "Hf2", "bonds_angstrom": {"O97": 2.033, "O103": 2.034, "O108": 2.067, "O89": 2.125, "O211": 2.127, "O120": 2.132}, "iao_charge": 1.53, "iao_charge_in_the_clean_stack": 1.54}, {"atom": "O105", "bonds_angstrom": {"Hf31": 2.06, "Hf39": 2.132, "Hf29": 2.236}, "bond_angles_degrees": [107.2, 111.3, 140.8], "iao_charge": -0.79, "iao_charge_in_the_clean_stack": -0.77}, {"atom": "Hf6", "bonds_angstrom": {"O107": 1.968, "O171": 2.071, "O77": 2.079, "O80": 2.182, "O119": 2.227, "O191": 2.234, "O180": 2.661}, "iao_charge": 1.59, "iao_charge_in_the_clean_stack": 1.6}, {"atom": "O98", "bonds_angstrom": {"Hf34": 2.064, "Hf14": 2.124, "Hf40": 2.136}, "bond_angles_degrees": [99.8, 109.1, 150.1], "iao_charge": -0.8, "iao_charge_in_the_clean_stack": -0.76}, {"atom": "Hf9", "bonds_angstrom": {"O160": 2.028, "O184": 2.052, "O56": 2.063, "O163": 2.119, "O113": 2.134, "O100": 2.608}, "iao_charge": 1.62, "iao_charge_in_the_clean_stack": 1.58}, {"atom": "O204", "bonds_angstrom": {"Hf13": 2.077, "Hf12": 2.085, "Hf11": 2.138}, "bond_angles_degrees": [90.1, 129.8, 136.4], "iao_charge": -0.77, "iao_charge_in_the_clean_stack": -0.78}], "new_bonds_angstrom": {"Hf6–O180": 2.66, "Hf9–O100": 2.61, "Hf14–O171": 2.4, "Hf20–N226": 2.08, "Hf24–O50": 2.22, "Hf24–N226": 2.25, "Hf39–O105": 2.13, "Hf40–O98": 2.14, "Hf40–O209": 2.12, "O44–Si136": 1.89, "O50–N226": 1.3}, "broken_bonds_angstrom": {"Hf2–O105": 2.99, "Hf6–O98": 4.04, "Hf9–O204": 2.92, "Hf11–O69": 3.14, "Hf18–O171": 3.01, "Hf20–O50": 3.36, "Hf28–O89": 3.31, "Hf34–O50": 4.2, "Hf40–O114": 3.19}, "largest_move_of_a_host_atom_angstrom": {"within 5 Å": 2.41, "beyond": 1.04}, "hirshfeld_spins": {"N226": 0.57, "O50": 0.28}, "hyperfine_couplings_MHz": [{"atom": "O50", "isotope": "O-17", "isotropic": -34.9, "principal_values": [-135.1, 12.9, 17.5]}, {"atom": "N226", "isotope": "N-14", "isotropic": 28.1, "principal_values": [-7.1, -3.4, 94.8]}, {"atom": "O91", "isotope": "O-17", "isotropic": -10.7, "principal_values": [-19.6, -6.4, -6.1]}, {"atom": "Hf20", "isotope": "Hf-177", "isotropic": -7.7, "principal_values": [-10.8, -8.9, -3.5]}], "localised_orbitals": [{"eV": -0.1, "spin": "up", "filling": 1.0, "share_on_the_near_atoms": 0.93, "largest_shares": {"N226": 0.47, "O50": 0.2}}, {"eV": 0.13, "spin": "up", "filling": 1.0, "share_on_the_near_atoms": 0.95, "largest_shares": {"N226": 0.48, "O50": 0.29}}, {"eV": 0.22, "spin": "down", "filling": 1.0, "share_on_the_near_atoms": 0.94, "largest_shares": {"N226": 0.48, "O50": 0.2, "Hf24": 0.07}}, {"eV": 3.48, "spin": "down", "filling": 0.0, "share_on_the_near_atoms": 0.95, "largest_shares": {"N226": 0.48, "O50": 0.22, "Hf20": 0.09}}], "included_correction_for_periodic_images_eV": 0.1}, {"charge": "+1", "net_spin_moment_mu_B": 0, "atoms": [{"atom": "N226", "bonds_angstrom": {"O50": 1.393, "Hf20": 1.928, "Hf24": 2.172}, "bond_angles_degrees": [71.3, 102.1, 169.9], "iao_charge": -0.51}, {"atom": "Hf2", "bonds_angstrom": {"O97": 2.032, "O103": 2.034, "O108": 2.066, "O120": 2.115, "O211": 2.124, "O89": 2.142}, "iao_charge": 1.53, "iao_charge_in_the_clean_stack": 1.54}, {"atom": "O105", "bonds_angstrom": {"Hf31": 2.052, "Hf39": 2.129, "Hf29": 2.241}, "bond_angles_degrees": [107.0, 111.4, 140.4], "iao_charge": -0.79, "iao_charge_in_the_clean_stack": -0.77}, {"atom": "Hf6", "bonds_angstrom": {"O107": 1.973, "O171": 2.077, "O77": 2.085, "O80": 2.138, "O191": 2.216, "O119": 2.25, "O180": 2.672}, "iao_charge": 1.58, "iao_charge_in_the_clean_stack": 1.6}, {"atom": "O98", "bonds_angstrom": {"Hf34": 2.059, "Hf14": 2.109, "Hf40": 2.131}, "bond_angles_degrees": [101.0, 110.0, 146.6], "iao_charge": -0.79, "iao_charge_in_the_clean_stack": -0.76}, {"atom": "Hf9", "bonds_angstrom": {"O160": 2.026, "O184": 2.057, "O56": 2.061, "O163": 2.114, "O113": 2.153, "O100": 2.565}, "iao_charge": 1.62, "iao_charge_in_the_clean_stack": 1.58}, {"atom": "O204", "bonds_angstrom": {"Hf13": 2.07, "Hf12": 2.082, "Hf11": 2.143}, "bond_angles_degrees": [89.9, 130.9, 136.0], "iao_charge": -0.77, "iao_charge_in_the_clean_stack": -0.78}, {"atom": "Hf11", "bonds_angstrom": {"O181": 2.045, "O84": 2.054, "O163": 2.105, "O194": 2.108, "O204": 2.143, "O65": 2.186}, "iao_charge": 1.61, "iao_charge_in_the_clean_stack": 1.6}], "new_bonds_angstrom": {"Hf6–O180": 2.67, "Hf9–O100": 2.56, "Hf14–O171": 2.43, "Hf20–N226": 1.93, "Hf24–O50": 2.17, "Hf24–N226": 2.17, "Hf39–O105": 2.13, "Hf40–O98": 2.13, "Hf40–O209": 2.18, "O44–Si136": 1.89, "O50–N226": 1.39}, "broken_bonds_angstrom": {"Hf2–O105": 3.04, "Hf6–O98": 4.01, "Hf9–O204": 2.94, "Hf11–O69": 3.17, "Hf18–O171": 2.98, "Hf20–O50": 3.31, "Hf28–O89": 3.31, "Hf34–O50": 4.24, "Hf40–O114": 3.19}, "largest_move_of_a_host_atom_angstrom": {"within 5 Å": 2.44, "beyond": 1.01}, "localised_orbitals": [{"eV": 0.39, "spin": "both", "filling": 1.0, "share_on_the_near_atoms": 0.93, "largest_shares": {"N226": 0.48, "O50": 0.16, "Hf24": 0.08}}, {"eV": 1.58, "spin": "both", "filling": 1.0, "share_on_the_near_atoms": 0.96, "largest_shares": {"N226": 0.51, "O50": 0.24}}], "included_correction_for_periodic_images_eV": 0.01}, {"charge": "0", "net_spin_moment_mu_B": 1, "atoms": [{"atom": "N226", "bonds_angstrom": {"Hf40": 2.138, "Hf24": 2.152, "Hf20": 2.192}, "bond_angles_degrees": [99.4, 127.3, 129.3], "iao_charge": -0.69}, {"atom": "Hf9", "bonds_angstrom": {"O160": 2.016, "O184": 2.048, "O56": 2.053, "O163": 2.143, "O113": 2.194, "O100": 2.527}, "iao_charge": 1.62, "iao_charge_in_the_clean_stack": 1.58}, {"atom": "O204", "bonds_angstrom": {"Hf12": 2.054, "Hf13": 2.057, "Hf11": 2.16}, "bond_angles_degrees": [91.3, 131.6, 134.5], "iao_charge": -0.77, "iao_charge_in_the_clean_stack": -0.78}, {"atom": "Hf11", "bonds_angstrom": {"O181": 1.995, "O84": 2.028, "O163": 2.108, "O194": 2.149, "O204": 2.16, "O65": 2.227}, "iao_charge": 1.59, "iao_charge_in_the_clean_stack": 1.6}, {"atom": "O69", "bonds_angstrom": {"Hf20": 2.074, "Hf34": 2.112, "Hf8": 2.139}, "bond_angles_degrees": [99.0, 102.7, 118.9], "iao_charge": -0.79, "iao_charge_in_the_clean_stack": -0.83}, {"atom": "Hf20", "bonds_angstrom": {"O69": 2.074, "O106": 2.085, "O195": 2.092, "O91": 2.117, "O109": 2.139, "N226": 2.192}, "iao_charge": 1.51, "iao_charge_in_the_clean_stack": 1.57}, {"atom": "O50", "bonds_angstrom": {"Hf40": 1.989, "Hf34": 2.06, "Hf14": 2.197}, "bond_angles_degrees": [93.6, 111.1, 151.0], "iao_charge": -0.76, "iao_charge_in_the_clean_stack": -0.78}, {"atom": "Hf28", "bonds_angstrom": {"O115": 2.02, "O75": 2.021, "O216": 2.029, "O183": 2.043, "O92": 2.115, "O212": 2.336}, "iao_charge": 1.58, "iao_charge_in_the_clean_stack": 1.59}], "new_bonds_angstrom": {"Hf9–O100": 2.53, "Hf14–O50": 2.2, "Hf20–N226": 2.19, "Hf24–N226": 2.15, "Hf39–O105": 2.32, "Hf40–N226": 2.14}, "broken_bonds_angstrom": {"Hf9–O204": 3.05, "Hf11–O69": 3.22, "Hf20–O50": 3.25, "Hf28–O89": 3.17}, "largest_move_of_a_host_atom_angstrom": {"within 5 Å": 0.79, "beyond": 0.46}, "hirshfeld_spins": {"N226": 0.75}, "hyperfine_couplings_MHz": [{"atom": "N226", "isotope": "N-14", "isotropic": 20.2, "principal_values": [-17.5, -17.2, 95.2]}, {"atom": "O114", "isotope": "O-17", "isotropic": -26.7, "principal_values": [-43.5, -18.3, -18.2]}, {"atom": "Hf40", "isotope": "Hf-177", "isotropic": -27.9, "principal_values": [-29.0, -28.1, -26.6]}, {"atom": "Hf24", "isotope": "Hf-177", "isotropic": -21.1, "principal_values": [-23.5, -21.9, -18.1]}], "localised_orbitals": [{"eV": 0.03, "spin": "down", "filling": 1.0, "share_on_the_near_atoms": 0.63, "largest_shares": {"N226": 0.37, "O50": 0.14, "O98": 0.14, "O171": 0.06}}, {"eV": 3.05, "spin": "down", "filling": 0.0, "share_on_the_near_atoms": 0.96, "largest_shares": {"N226": 0.65}}], "included_correction_for_periodic_images_eV": 0.0}, {"charge": "−1", "net_spin_moment_mu_B": 0, "atoms": [{"atom": "N226", "bonds_angstrom": {"Hf40": 2.008, "Hf24": 2.034, "Hf20": 2.049}, "bond_angles_degrees": [102.2, 125.0, 127.4], "iao_charge": -0.9}, {"atom": "Hf9", "bonds_angstrom": {"O160": 1.99, "O56": 2.047, "O184": 2.064, "O163": 2.109, "O113": 2.166, "O100": 2.742}, "iao_charge": 1.61, "iao_charge_in_the_clean_stack": 1.58}, {"atom": "O204", "bonds_angstrom": {"Hf13": 2.061, "Hf12": 2.075, "Hf11": 2.148}, "bond_angles_degrees": [91.9, 128.2, 135.3], "iao_charge": -0.77, "iao_charge_in_the_clean_stack": -0.78}, {"atom": "Hf11", "bonds_angstrom": {"O181": 1.989, "O84": 2.057, "O163": 2.075, "O204": 2.148, "O194": 2.162, "O65": 2.234}, "iao_charge": 1.59, "iao_charge_in_the_clean_stack": 1.6}, {"atom": "O69", "bonds_angstrom": {"Hf34": 2.114, "Hf20": 2.122, "Hf8": 2.133}, "bond_angles_degrees": [98.4, 102.0, 113.5], "iao_charge": -0.8, "iao_charge_in_the_clean_stack": -0.83}, {"atom": "Hf20", "bonds_angstrom": {"N226": 2.049, "O195": 2.109, "O69": 2.122, "O91": 2.122, "O109": 2.178, "O106": 2.178}, "iao_charge": 1.47, "iao_charge_in_the_clean_stack": 1.57}, {"atom": "O50", "bonds_angstrom": {"Hf40": 2.006, "Hf34": 2.047, "Hf14": 2.205}, "bond_angles_degrees": [94.8, 112.3, 146.5], "iao_charge": -0.76, "iao_charge_in_the_clean_stack": -0.78}], "new_bonds_angstrom": {"Hf9–O100": 2.74, "Hf14–O50": 2.21, "Hf20–N226": 2.05, "Hf24–N226": 2.03, "Hf40–N226": 2.01}, "broken_bonds_angstrom": {"Hf9–O204": 2.87, "Hf11–O69": 3.12, "Hf20–O50": 3.05}, "largest_move_of_a_host_atom_angstrom": {"within 5 Å": 0.66, "beyond": 0.29}, "localised_orbitals": [{"eV": 0.38, "spin": "both", "filling": 1.0, "share_on_the_near_atoms": 0.77, "largest_shares": {"N226": 0.46, "O50": 0.14}}, {"eV": 0.95, "spin": "both", "filling": 1.0, "share_on_the_near_atoms": 0.94, "largest_shares": {"N226": 0.62}}], "included_correction_for_periodic_images_eV": 0.04, "near_atoms_angstrom": {"N226": [0.08, -0.03, 0.0], "Hf40": [-1.38, 1.26, 0.5], "Hf24": [0.19, -2.01, 0.46], "Hf20": [1.2, 0.08, -1.71], "O50": [-0.65, 2.39, -0.98], "O114": [-2.61, -0.29, -0.71], "O195": [2.08, -1.68, -0.96], "O162": [-1.65, -1.92, 1.39], "O80": [-0.57, -2.47, -1.47], "O46": [-0.55, 2.13, 2.11], "O109": [-0.49, -0.11, -3.06], "O91": [3.01, 0.73, -0.79], "O72": [1.46, -2.18, 1.96], "Hf3": [-2.11, -1.53, -2.44], "O69": [1.69, 1.94, -2.61], "O207": [-3.0, 0.54, 2.03], "O49": [1.05, 0.8, 3.68], "Hf34": [0.88, 3.61, -1.6], "O106": [2.03, -0.95, -3.44], "Hf14": [-2.22, 3.52, -2.03], "Hf8": [3.73, 2.19, -2.04], "O84": [0.57, 2.48, -5.43], "O100": [-5.26, 2.75, -1.93], "O163": [3.97, 2.89, -4.0], "Hf11": [2.62, 2.51, -5.53], "O160": [-3.43, 4.23, -3.78], "O194": [3.64, 0.6, -5.68], "O56": [-4.84, 1.46, -4.94], "O181": [2.17, 4.44, -5.59], "Hf9": [-5.09, 3.46, -4.57], "O65": [1.97, 1.67, -7.5], "O113": [-4.08, 3.27, -6.48], "O204": [4.29, 2.83, -6.85], "Hf12": [3.9, 1.08, -7.89], "O184": [5.34, 5.18, -5.55], "Hf13": [5.36, 4.48, -7.48]}}], "higher_forms_with_the_passivant": {"charge +5": {"HSE06": [{"eV_higher": 1.23, "net_spin_moment_mu_B": 0, "new_bonds_angstrom": {"Hf3–O97": 2.17, "Hf10–O210": 2.25, "Hf12–O74": 2.7, "Hf14–O171": 2.26, "Hf22–O102": 2.24, "Hf24–N226": 2.66, "Hf35–O120": 2.39, "Hf36–O78": 2.16, "Hf37–O186": 2.56, "Hf38–O73": 2.54, "Hf38–O103": 2.71, "Hf40–O48": 2.51, "Hf40–O164": 2.63, "Hf40–O209": 2.06, "O50–N226": 1.25, "O114–N226": 1.21}, "broken_bonds_angstrom": {"Hf3–O114": 4.15, "Hf9–O204": 3.04, "Hf10–O195": 2.9, "Hf10–O220": 3.05, "Hf11–O69": 3.08, "Hf12–O194": 3.35, "Hf17–O78": 4.71, "Hf25–O114": 3.68, "Hf28–O89": 2.89, "Hf29–O97": 3.24, "Hf36–O114": 3.15, "Hf38–O109": 3.13, "Hf40–O50": 3.82}}], "r²SCAN": [{"eV_higher": 1.21, "net_spin_moment_mu_B": 0, "new_bonds_angstrom": {"Hf3–O97": 2.17, "Hf10–O210": 2.27, "Hf12–O74": 2.76, "Hf14–O171": 2.26, "Hf24–O114": 2.46, "Hf35–O120": 2.38, "Hf36–O78": 2.17, "Hf37–O186": 2.57, "Hf38–O73": 2.58, "Hf38–O103": 2.71, "Hf40–O164": 2.6, "Hf40–O209": 2.03, "Hf40–N226": 2.39, "O50–N226": 1.27, "O114–N226": 1.21}, "broken_bonds_angstrom": {"Hf3–O114": 4.06, "Hf9–O204": 3.03, "Hf10–O195": 2.91, "Hf10–O220": 3.03, "Hf11–O69": 3.01, "Hf12–O194": 3.23, "Hf17–O78": 4.79, "Hf25–O114": 4.47, "Hf28–O89": 2.93, "Hf29–O97": 3.25, "Hf36–O114": 3.48, "Hf38–O109": 3.11, "Hf40–O50": 3.45, "Hf40–O114": 2.94}}, {"eV_higher": 1.25, "net_spin_moment_mu_B": 0, "new_bonds_angstrom": {"Hf3–O97": 2.17, "Hf10–O210": 2.25, "Hf12–O74": 2.7, "Hf14–O171": 2.27, "Hf24–N226": 2.64, "Hf35–O120": 2.36, "Hf36–O78": 2.16, "Hf37–O186": 2.55, "Hf38–O73": 2.5, "Hf38–O103": 2.68, "Hf40–O48": 2.61, "Hf40–O164": 2.6, "Hf40–O209": 2.05, "O50–N226": 1.27, "O114–N226": 1.22}, "broken_bonds_angstrom": {"Hf3–O114": 4.14, "Hf9–O204": 3.05, "Hf10–O195": 2.91, "Hf10–O220": 3.01, "Hf11–O69": 3.03, "Hf12–O194": 3.36, "Hf17–O78": 4.71, "Hf25–O114": 3.68, "Hf28–O89": 2.89, "Hf29–O97": 3.22, "Hf36–O114": 3.14, "Hf38–O109": 3.15, "Hf40–O50": 3.81}}]}, "charge +4": {"HSE06": [{"eV_higher": 1.38, "net_spin_moment_mu_B": 1, "new_bonds_angstrom": {"Hf3–O97": 2.17, "Hf10–O210": 2.26, "Hf14–O171": 2.31, "Hf22–O102": 2.19, "Hf24–N226": 2.56, "Hf35–O120": 2.65, "Hf36–O78": 2.18, "Hf40–O164": 2.73, "Hf40–O209": 2.07, "O50–N226": 1.36, "O114–N226": 1.28}, "broken_bonds_angstrom": {"Hf3–O114": 4.0, "Hf10–O195": 2.84, "Hf10–O220": 3.04, "Hf17–O78": 4.66, "Hf21–O102": 2.85, "Hf25–O114": 3.55, "Hf29–O97": 3.29, "Hf36–O114": 3.01, "Hf40–O50": 3.66}}], "r²SCAN": [{"eV_higher": 0.83, "net_spin_moment_mu_B": 1, "new_bonds_angstrom": {"Hf3–O97": 2.13, "Hf14–O171": 2.43, "Hf20–O114": 2.29, "Hf22–O216": 2.29, "Hf24–O114": 2.15, "Hf35–O120": 2.77, "Hf36–O78": 2.19, "Hf40–O209": 2.05, "Hf40–N226": 2.34, "O50–N226": 1.33, "O114–N226": 1.33}, "broken_bonds_angstrom": {"Hf2–O89": 2.92, "Hf3–O114": 3.7, "Hf10–O220": 3.11, "Hf17–O78": 4.85, "Hf22–O82": 3.1, "Hf25–O114": 4.74, "Hf29–O97": 3.46, "Hf36–O114": 4.11, "Hf40–O50": 3.21, "Hf40–O114": 3.43}}, {"eV_higher": 1.35, "net_spin_moment_mu_B": 1, "new_bonds_angstrom": {"Hf3–O97": 2.17, "Hf10–O210": 2.27, "Hf14–O171": 2.31, "Hf24–N226": 2.54, "Hf35–O120": 2.54, "Hf36–O78": 2.18, "Hf40–O164": 2.71, "Hf40–O209": 2.07, "O50–N226": 1.38, "O114–N226": 1.29}, "broken_bonds_angstrom": {"Hf3–O114": 4.0, "Hf10–O195": 2.84, "Hf10–O220": 3.01, "Hf17–O78": 4.66, "Hf25–O114": 3.56, "Hf29–O97": 3.27, "Hf36–O114": 3.01, "Hf40–O50": 3.67}}, {"eV_higher": 1.95, "net_spin_moment_mu_B": 1, "new_bonds_angstrom": {"Hf3–O97": 2.15, "Hf14–O171": 2.36, "Hf20–O114": 2.01, "Hf22–O216": 2.3, "Hf24–N226": 2.63, "Hf34–O114": 1.99, "Hf35–O120": 2.65, "Hf36–O78": 2.17, "Hf40–O164": 2.83, "Hf40–O209": 2.0, "O50–N226": 1.14}, "broken_bonds_angstrom": {"Hf2–O89": 2.92, "Hf3–O114": 4.21, "Hf10–O220": 3.17, "Hf17–O78": 4.85, "Hf20–O50": 3.54, "Hf22–O82": 3.11, "Hf25–O114": 4.51, "Hf29–O97": 3.47, "Hf34–O50": 4.12, "Hf36–O114": 5.2, "Hf40–O50": 3.72, "Hf40–O114": 3.55}}, {"eV_higher": 2.03, "net_spin_moment_mu_B": 1, "new_bonds_angstrom": {"Hf6–O79": 2.14, "Hf14–O171": 2.49, "Hf16–O60": 2.76, "Hf20–O80": 2.26, "Hf20–N226": 2.57, "Hf35–O120": 2.33, "Hf37–O186": 2.59, "Hf38–O73": 2.71, "Hf38–O103": 2.73, "Hf39–O105": 2.5, "Hf40–O209": 2.04, "O50–N226": 1.16}, "broken_bonds_angstrom": {"Hf1–O79": 3.09, "Hf3–O114": 3.15, "Hf6–O80": 3.52, "Hf9–O204": 2.98, "Hf11–O69": 3.21, "Hf17–O78": 3.46, "Hf20–O50": 3.12, "Hf24–O195": 3.04, "Hf28–O89": 3.1, "Hf35–O43": 3.16}}]}, "charge +3": {"r²SCAN": [{"eV_higher": -0.02, "net_spin_moment_mu_B": 0, "new_bonds_angstrom": {"Hf6–O180": 2.6, "Hf9–O100": 2.48, "Hf14–O171": 2.35, "Hf24–O50": 2.22, "Hf24–N226": 2.25, "Hf37–O186": 2.54, "Hf39–O105": 2.17, "Hf40–O98": 2.13, "Hf40–O209": 2.11, "Hf40–N226": 2.26, "O44–Si136": 1.97, "O50–N226": 1.38, "O114–N226": 1.57}, "broken_bonds_angstrom": {"Hf6–O98": 4.05, "Hf9–O204": 3.07, "Hf11–O69": 3.25, "Hf17–O78": 2.98, "Hf18–O171": 2.98, "Hf24–O195": 2.93, "Hf28–O89": 3.29, "Hf34–O50": 3.65, "Hf40–O50": 3.15, "Hf40–O114": 2.97}}, {"eV_higher": 0.06, "net_spin_moment_mu_B": 2, "new_bonds_angstrom": {"Hf6–O180": 2.74, "Hf9–O100": 2.57, "Hf14–O171": 2.4, "Hf24–N226": 2.39, "Hf37–O186": 2.53, "Hf38–O73": 2.78, "Hf38–O103": 2.69, "Hf39–O105": 2.13, "Hf40–O98": 2.15, "Hf40–O209": 2.07, "Hf40–N226": 2.5, "O44–Si136": 1.89, "O50–N226": 1.25}, "broken_bonds_angstrom": {"Hf2–O105": 3.01, "Hf6–O98": 3.96, "Hf9–O204": 2.94, "Hf10–O220": 3.01, "Hf11–O69": 3.16, "Hf18–O171": 3.06, "Hf28–O89": 3.34, "Hf34–O50": 2.88, "Hf38–O109": 2.97, "Hf40–O50": 3.02, "Hf40–O114": 3.15}}, {"eV_higher": 0.21, "net_spin_moment_mu_B": 0, "new_bonds_angstrom": {"Hf3–O97": 2.26, "Hf9–O64": 2.81, "Hf9–O100": 2.65, "Hf10–O210": 2.19, "Hf14–O171": 2.22, "Hf20–N226": 2.07, "Hf24–O114": 2.06, "Hf35–O120": 2.7, "Hf36–O78": 2.06, "Hf37–O186": 2.57, "Hf40–O98": 2.28, "Hf40–O164": 2.74, "Hf40–O209": 2.16, "O44–Si136": 1.71, "O50–N226": 1.41, "O114–N226": 1.39}, "broken_bonds_angstrom": {"Hf3–O114": 3.45, "Hf9–O204": 3.06, "Hf10–O195": 3.27, "Hf10–O220": 3.06, "Hf11–O69": 3.26, "Hf17–O78": 4.71, "Hf20–O50": 3.01, "Hf21–O102": 2.88, "Hf25–O114": 4.35, "Hf29–O97": 3.1, "Hf31–O85": 2.86, "Hf40–O114": 3.31, "Si136–O207": 3.21}}, {"eV_higher": 0.32, "net_spin_moment_mu_B": 0, "new_bonds_angstrom": {"Hf6–O180": 2.63, "Hf9–O100": 2.57, "Hf14–O171": 2.37, "Hf20–N226": 2.2, "Hf24–O50": 2.33, "Hf24–N226": 2.33, "Hf37–O186": 2.52, "Hf38–O73": 2.74, "Hf38–O103": 2.67, "Hf39–O105": 2.15, "Hf40–O98": 2.14, "Hf40–O209": 2.06, "O44–Si136": 1.89, "O50–N226": 1.23}, "broken_bonds_angstrom": {"Hf2–O105": 2.95, "Hf6–O98": 4.04, "Hf9–O204": 2.96, "Hf11–O69": 3.07, "Hf18–O171": 3.05, "Hf20–O50": 3.42, "Hf24–O195": 2.84, "Hf28–O89": 3.32, "Hf34–O50": 4.09, "Hf38–O109": 2.97, "Hf40–O114": 3.24}}, {"eV_higher": 0.67, "net_spin_moment_mu_B": 0, "new_bonds_angstrom": {"Hf6–O79": 2.26, "Hf9–O100": 2.68, "Hf14–O171": 2.39, "Hf20–O80": 2.33, "Hf24–O161": 2.32, "Hf24–N226": 2.22, "Hf35–O120": 2.26, "Hf36–O88": 2.45, "Hf36–O179": 2.1, "Hf39–O105": 2.45, "Hf40–N226": 2.44, "O80–N226": 1.48, "O162–N226": 1.48}, "broken_bonds_angstrom": {"Hf1–O79": 3.03, "Hf6–O80": 3.65, "Hf9–O204": 3.02, "Hf11–O69": 2.96, "Hf17–O78": 2.97, "Hf28–O89": 3.04, "Hf35–O43": 3.07, "Hf36–O114": 3.08, "Hf36–O162": 3.53}}, {"eV_higher": 0.88, "net_spin_moment_mu_B": 0, "new_bonds_angstrom": {"Hf14–O171": 2.57, "Hf20–N226": 2.27, "Hf24–N226": 2.44, "Hf37–O186": 2.61, "Hf38–O73": 2.78, "Hf39–O105": 2.59, "Hf40–O209": 2.09, "O50–N226": 1.23}, "broken_bonds_angstrom": {"Hf3–O114": 3.17, "Hf11–O69": 2.83, "Hf17–O78": 3.14, "Hf20–O50": 2.91, "Hf24–O195": 2.86, "Hf28–O89": 3.03, "Hf34–O50": 3.01, "Hf35–O43": 2.99, "Hf38–O109": 2.88}}, {"eV_higher": 1.04, "net_spin_moment_mu_B": 0, "new_bonds_angstrom": {"Hf3–O97": 2.19, "Hf10–O210": 2.35, "Hf14–O171": 2.33, "Hf24–N226": 2.35, "Hf35–O120": 2.61, "Hf36–O78": 2.18, "Hf40–O209": 2.11, "O50–N226": 1.44, "O114–N226": 1.4}, "broken_bonds_angstrom": {"Hf3–O114": 3.72, "Hf10–O220": 3.05, "Hf17–O78": 4.57, "Hf25–O114": 3.38, "Hf29–O97": 3.28, "Hf31–O85": 2.84, "Hf36–O114": 3.05, "Hf40–O50": 3.51}}]}, "charge +2": {"r²SCAN": [{"eV_higher": 0.23, "net_spin_moment_mu_B": 1, "new_bonds_angstrom": {"Hf9–O100": 2.54, "Hf14–O171": 2.53, "Hf20–N226": 2.22, "Hf24–N226": 2.09, "Hf39–O105": 2.13, "Hf40–O98": 2.18, "Hf40–O209": 2.11, "O44–Si136": 1.87, "O50–N226": 1.32}, "broken_bonds_angstrom": {"Hf2–O105": 2.95, "Hf6–O98": 3.63, "Hf9–O204": 2.89, "Hf11–O69": 3.12, "Hf28–O89": 3.31, "Hf40–O114": 3.19}}, {"eV_higher": 0.38, "net_spin_moment_mu_B": 1, "new_bonds_angstrom": {"Hf6–O180": 2.82, "Hf9–O100": 2.58, "Hf14–O171": 2.5, "Hf24–N226": 2.45, "Hf39–O105": 2.13, "Hf40–O98": 2.14, "Hf40–O209": 2.17, "Hf40–N226": 2.36, "O44–Si136": 1.9, "O50–N226": 1.37}, "broken_bonds_angstrom": {"Hf2–O105": 2.99, "Hf6–O98": 3.78, "Hf9–O204": 2.86, "Hf10–O220": 2.99, "Hf11–O69": 3.02, "Hf28–O89": 3.32, "Hf40–O50": 2.85, "Hf40–O114": 3.14}}, {"eV_higher": 0.66, "net_spin_moment_mu_B": 1, "new_bonds_angstrom": {"Hf14–O171": 2.59, "Hf24–N226": 2.69, "Hf40–O209": 2.24, "Hf40–N226": 2.35, "O50–N226": 1.38}, "broken_bonds_angstrom": {"Hf28–O89": 2.87}}, {"eV_higher": 1.08, "net_spin_moment_mu_B": 1, "new_bonds_angstrom": {"Hf14–O171": 2.63, "Hf24–O77": 2.77, "Hf24–N226": 2.16, "Hf36–O88": 2.38, "Hf36–O179": 2.11, "Hf40–N226": 2.24, "O162–N226": 1.38}, "broken_bonds_angstrom": {"Hf36–O114": 3.38, "Hf36–O162": 3.5}}, {"eV_higher": 1.46, "net_spin_moment_mu_B": 1, "new_bonds_angstrom": {"Hf24–N226": 2.45, "Hf40–O209": 2.16, "Hf40–N226": 2.25, "O114–N226": 1.43}, "broken_bonds_angstrom": {"Hf33–O195": 2.85, "Hf40–O50": 3.05, "Hf40–O114": 2.88}}]}, "charge +1": {"r²SCAN": [{"eV_higher": 0.03, "net_spin_moment_mu_B": 0, "new_bonds_angstrom": {"Hf6–O180": 2.66, "Hf9–O100": 2.51, "Hf14–O171": 2.43, "Hf20–N226": 1.93, "Hf24–O50": 2.17, "Hf24–N226": 2.18, "Hf39–O105": 2.14, "Hf40–O98": 2.13, "Hf40–O209": 2.18, "O44–Si136": 1.89, "O50–N226": 1.41}, "broken_bonds_angstrom": {"Hf2–O105": 3.04, "Hf6–O98": 4.01, "Hf9–O204": 2.97, "Hf11–O69": 3.16, "Hf18–O171": 2.97, "Hf20–O50": 3.33, "Hf28–O89": 3.31, "Hf34–O50": 4.26, "Hf40–O114": 3.18}}, {"eV_higher": 0.11, "net_spin_moment_mu_B": 0, "new_bonds_angstrom": {"Hf9–O100": 2.56, "Hf20–N226": 2.27, "Hf24–N226": 2.31, "Hf39–O105": 2.12, "Hf40–O98": 2.13, "Hf40–O209": 2.39, "Hf40–N226": 2.19, "O44–Si136": 1.89, "O50–N226": 1.52}, "broken_bonds_angstrom": {"Hf2–O105": 3.04, "Hf6–O98": 3.74, "Hf10–O220": 2.98, "Hf11–O69": 2.98, "Hf28–O89": 3.33, "Hf40–O114": 3.05}}, {"eV_higher": 0.37, "net_spin_moment_mu_B": 0, "new_bonds_angstrom": {"Hf20–N226": 2.22, "Hf24–N226": 2.22, "Hf40–N226": 2.15, "O50–N226": 1.51}}, {"eV_higher": 0.63, "net_spin_moment_mu_B": 2, "new_bonds_angstrom": {"Hf8–O71": 2.81, "Hf14–O171": 2.6, "Hf24–N226": 2.21, "Hf40–O209": 2.39, "Hf40–N226": 2.18, "O44–Si136": 1.92}}, {"eV_higher": 0.7, "net_spin_moment_mu_B": 0, "new_bonds_angstrom": {"Hf9–O100": 2.74, "Hf20–N226": 2.42, "Hf24–N226": 2.14, "Hf39–O105": 2.47, "Hf40–N226": 2.1, "O114–N226": 1.54}, "broken_bonds_angstrom": {"Hf9–O204": 2.87, "Hf11–O69": 2.95, "Hf17–O78": 3.05, "Hf25–O114": 2.86, "Hf28–O89": 3.09}}, {"eV_higher": 0.78, "net_spin_moment_mu_B": 0, "new_bonds_angstrom": {"Hf24–N226": 2.04, "Hf40–N226": 2.1, "O162–N226": 1.54}}]}, "charge 0": {"HSE06": [{"eV_higher": 0.18, "net_spin_moment_mu_B": 1, "new_bonds_angstrom": {"Hf20–N226": 2.22, "Hf24–N226": 2.08, "Hf40–N226": 2.09}}], "r²SCAN": [{"eV_higher": 0.15, "net_spin_moment_mu_B": 1, "new_bonds_angstrom": {"Hf20–N226": 2.21, "Hf24–N226": 2.08, "Hf40–N226": 2.09}}]}}, "run_times": ["r²SCAN relaxation in our DFT code, 57 runs (224 to 225 atoms): 109 to 3,352 s each on 16 vCPUs (AMD EPYC, AMD EPYC 9755, AMD EPYC 9R45, Intel Xeon, Intel Xeon 6975P-C, Intel Xeon Platinum 8488C).", "search of the defect's forms with the learned potential PET-MAD, 4 runs (224 to 225 atoms): 139 to 304 s each on 16 vCPUs (AMD EPYC, Intel Xeon).", "r²SCAN single point with a search for lower states in our DFT code, 14 runs (224 to 225 atoms): 203 to 686 s each on 16 vCPUs (AMD EPYC, Intel Xeon, Intel Xeon 6975P-C).", "r²SCAN rough single points on the proposed forms in our DFT code, 4 runs (224 to 225 atoms): 61 to 321 s each on 16 vCPUs (AMD EPYC, AMD EPYC 9755, Intel Xeon).", "relaxations with a learned potential, and not DFT, 19 runs (224 to 225 atoms): 7 to 18 s each on one shared H100.", "HSE06 relaxation in our DFT code, 5 runs (224 to 225 atoms): 606 to 1,201 s each on 16 vCPUs (AMD EPYC, Intel Xeon).", "HSE06 single point with a search for lower states in our DFT code (225 atoms): 48 s on one H200.", "HSE06 relaxation in our DFT code, 9 runs (224 to 225 atoms): 609 to 4,253 s each on 32 vCPUs (AMD EPYC, AMD EPYC 9755, Intel Xeon).", "HSE06 single point with a search for lower states in our DFT code, 9 runs (224 to 225 atoms): 1,057 to 4,069 s each on 32 vCPUs (AMD EPYC, AMD EPYC 9755, Intel Xeon).", "r²SCAN relaxation in our DFT code, 7 runs (225 atoms): 14 to 35 s each on one H100.", "HSE06 relaxation in our DFT code, 5 runs (225 atoms): 22 to 45 s each on one H100.", "HSE06 single point with a search for lower states in our DFT code, 3 runs (225 atoms): 44 to 49 s each on one H100.", "r²SCAN single point with a search for lower states in our DFT code, 2 runs (225 atoms): 16 to 22 s each on one H100.", "HISS single point with a search for lower states in our DFT code, 5 runs (224 to 225 atoms): 61 to 75 s each on one H100.", "HISS single point with a search for lower states in our DFT code (225 atoms): 75 s on one H200.", "TASK single point with a search for lower states in our DFT code, 5 runs (224 to 225 atoms): 15 to 24 s each on one H100.", "TASK single point with a search for lower states in our DFT code, 6 runs (225 atoms): 191 to 2,170 s each on 16 vCPUs (AMD EPYC, Intel Xeon).", "HISS single point with a search for lower states in our DFT code, 5 runs (225 atoms): 1,247 to 4,707 s each on 32 vCPUs (AMD EPYC, Intel Xeon)."]}